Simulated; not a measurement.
{"what": "Modifying a surface, as before an etch: added HCl, on bare α-Al₂O₃(1-102)", "coverage": "10 HCl molecules in the cell, which is 8.2 per nm², or 2 for each (1×1) cell of the unreconstructed face", "series": "The coverage changes, through 1, 2, 5, 8, 10 and 15 in the cell.", "method": "Plane-wave PAW DFT in our DFT code, with a smooth cutoff centred on 570 eV, a Γ-centred 2×2 mesh, a dipole correction, and Gaussian smearing of 0.02 eV, extrapolated to zero. Slabs and gases were relaxed in r²SCAN+rVV10. RPBE, rev-vdW-DF2 and HSE06 are single points on the r²SCAN+rVV10 structures and lattice, and of those only rev-vdW-DF2 has dispersion. The cell keeps the untreated lattice, so a modified layer can be strained. Energies have no zero-point, thermal or spin–orbit terms, and none is a barrier. Each slab's energy had a search for lower electronic states, spin-polarised ones included (a lighter one in HSE06). Each gas is the lowest of a few shapes, in each functional's own lowest spin, which needn't be the measured ground state.", "starting_surface": "Al₆₀O₉₀, over 121.7 Å². The slab was cut from the bulk crystal, with 3 layers of five planes, of which the lowest is held. Its back is bare and relaxed.", "search": "Basin hopping with short anneals, on the learned potentials PET-MAD-XS and PET-MAD-S (1.6), which have no spin, tried 36,052 structures, with the added atoms on the surface, in its bonds and beneath it. From the lowest, 200 more were tried on another learned potential. The lowest structures at a neighbouring coverage (after a further search) and with other added elements were also tried here, first on a learned potential. The surface's own atoms could move, but none was added or lost. A structure didn't count if a molecule had come off (but for a hydride that hydrogen bonds hold), if two like added atoms had bonded, if one lay among the held atoms, or if it stood over 6 Å above the starting top. DFT calculated 20 of them and relaxed 11, with PET-MAD-S choosing the optimiser's steps. The lowest in this cell needn't be the real surface's form, nor one that it can reach.", "known_errors": "This surface's values haven't been checked against measurements. On elemental metals, r²SCAN+rVV10 overbound 14 measured adatoms by a mean 12% of their bonds (0.41 eV), and RPBE erred by 5%. Against nine measured enthalpies of reactions among main-group gases, the bare electronic energies were off by a mean 2% (0.16 eV) in r²SCAN+rVV10, 8% in RPBE, 5% in rev-vdW-DF2 and 2% in HSE06. Against four of tungsten's fluorides, which also lack spin–orbit coupling, r²SCAN+rVV10 overbound by a mean 7% (0.9 eV). Removal energies haven't been checked against measurements, and aren't etch rates. They can jump by several eV between coverages, with how well the hole heals. Of about 1,600 whose remaining atoms another calculation also reached, a fifth were over 10% lower with the rest in its lowest known form. RPBE's removal energies can be far below the others'. In one test each on Si, TiN and HfO₂, relaxing the slabs in RPBE at its own volume raised them by 1, 5 and 19% (up to 0.65 eV), which closed under a fifth of that difference. A second search, twice as hard and from another seed, ended over 0.05 eV a cell above or below the first in 3 of 78 plain overlayers, and in 33 of 76 rebuilt layers. Those 33 differed by a median 3% of the mean reaction energy (0.04 eV), and four by over 10%. On the same structures and one k-point, VASP differed from our DFT code by a mean 0.7% in both 173 reaction energies (0.01 eV) and 100 removal energies (0.03 eV). Lower structures can still have been missed. A rebuilt layer's shift of levels depends on the structure that its search ended in, which all the methods share. In 76 such layers a second search moved it by a mean 22% (0.24 eV) in r²SCAN+rVV10, and by up to 2 eV, with a change of sign. It moved 78 plain overlayers' shifts by a mean 4%, and seven of those by 0.05 to 0.5 eV.", "lowest_structure_in_r²SCAN+rVV10": "Back bonds broken in the cell: 4. Added atoms that lie beneath a neighbour, other than H on N, O or a halogen: 0. Atoms other than H, N, O, S and halogens that lie over 1.2 Å from the starting places that they best match: 1 Al (up to 2.8 Å; 1 lifted by over 1.5 Å, and at most 2.3). Still whole: 0 of the 10 HCl.", "reaction_energies_eV (negative is downhill)": [{"reaction": "HCl(g) → HCl(surface, split or whole)", "mean_from_the_starting_surface": {"r²SCAN+rVV10": -1.57, "RPBE": -0.82, "rev-vdW-DF2": -1.39, "HSE06": -1.24}, "methods_on_its_sign": "they agree", "mean_from_8_to_10_in_the_cell": {"r²SCAN+rVV10": -0.72, "RPBE": 0.33, "rev-vdW-DF2": -0.5, "HSE06": -0.34}}], "taking_off_an_atom": {"about": "The energy to take one atom of the surface into the gas, alone or with ligands from within 5 Å. PET-MAD-S ranked up to 12 unlike atoms that have enough within that reach, mostly with only their own and the nearest others, and DFT relaxed what the easiest of those left behind. That had no further search, so each value is an upper bound on its reaction's energy in this cell. A lone atom was taken from a modified site. Bonds and moves are net changes, since a like atom can drop into the hole. Only these products were tried.", "from_this_surface": [{"leaves_as": "AlCl₃(g)", "its_unpaired_electrons_in_r²SCAN+rVV10": 0, "energy_eV": {"r²SCAN+rVV10": 2.35, "RPBE": -0.13, "rev-vdW-DF2": 1.92, "HSE06": 1.31}, "methods_on_the_sign": "they disagree, though the two with dispersion agree", "bonds_cut": {"Al–O": 1, "Al–Cl": 2}, "net_bonds_gained_by_the_rest": {"Al–O": -2, "Al–Cl": 1}, "its_ligands": "It had 3 of its 3 ligands, but by the net change it left 1 of those behind, and took 1 from other atoms.", "atoms_tried": 10, "largest_move_of_the_rest_Å": 1.6}, {"leaves_as": "H₂O(g)", "its_unpaired_electrons_in_r²SCAN+rVV10": 0, "energy_eV": {"r²SCAN+rVV10": 2.13, "RPBE": 1.0, "rev-vdW-DF2": 1.81, "HSE06": 1.76}, "methods_on_the_sign": "they agree", "bonds_cut": {"Al–O": 3, "O–H": 1}, "net_bonds_gained_by_the_rest": {"Al–Cl": 1}, "its_ligands": "It had 1 of its 2 ligands, and took 1 from other atoms.", "atoms_tried": 12, "largest_move_of_the_rest_Å": 2.02}]}, "the_modified_layer": {"about": "All in r²SCAN+rVV10, as means over each group. For the surface's own atoms, two numbers are the values before and after the modification. Bonds are judged by distance. A back bond joins two of the starting surface's atoms, other than H and terminal groups, and counts as broken once it's 25% longer or another atom has gone into it. ICOHP (more negative for a stronger covalent bond, and not a bond energy) and the bond order ICOBI come from our DFT code's own, still provisional projection, and compare only between bonds of the same elements. Bader's charges are left out where their basins are in doubt. Löwdin's depend on the projection, and show only trends.", "added_atoms": [{"atoms": "9 Cl, bonded to 1 Al", "height_over_those_Å": 1.85, "Bader_charge_e": -0.81, "Löwdin_charge_e": -0.31, "Cl–Al": {"length_Å": 2.156, "range_Å": [2.1, 2.19], "ICOHP_eV": -6.94, "ICOBI": 0.77}}, {"atoms": "1 Cl, bonded to 2 Al", "height_over_those_Å": 1.1, "Bader_charge_e": -0.84, "Löwdin_charge_e": -0.16, "Cl–Al": {"length_Å": 2.297, "range_Å": [2.26, 2.33], "ICOHP_eV": -4.93, "ICOBI": 0.54}}, {"atoms": "10 H, bonded to 1 O", "height_over_those_Å": 0.79, "Bader_charge_e": 0.64, "Löwdin_charge_e": 0.41, "H–O": {"length_Å": 0.982, "ICOHP_eV": -8.8, "ICOBI": 0.73}}], "lowest_and_highest_added_atom_over_the_starting_top_Å": [-0.51, 3.14], "mean_distance_to_the_nearest_like_added_atom_Å": {"H": 2.83, "Cl": 3.17}, "the_surface's_atoms": [{"atoms": "8 Al, bonded to 1 Cl of the added atoms", "rise_Å": 0.16, "Bader_charge_e": [2.58, 2.58], "change_of_Löwdin_charge_e": -0.2, "back_bonds_an_atom": {"before": 5.0, "kept": 5.0}, "kept_back_bonds": {"to": "O", "length_Å": [1.869, 1.931], "ICOHP_eV": [-5.0, -4.27], "ICOBI": [0.459, 0.365]}}, {"atoms": "1 lifted Al, bonded to 3 Cl of the added atoms", "rise_Å": 2.28, "Bader_charge_e": [2.58, 2.5], "change_of_Löwdin_charge_e": -0.39, "back_bonds_an_atom": {"before": 5.0, "kept": 1.0, "broken": 4.0}, "kept_back_bonds": {"to": "O", "length_Å": [1.828, 1.77], "ICOHP_eV": [-5.76, -5.74], "ICOBI": [0.529, 0.573]}}, {"atoms": "10 O, bonded to 1 H of the added atoms", "rise_Å": -0.01, "Bader_charge_e": [-1.71, -1.54], "change_of_Löwdin_charge_e": 0.14, "back_bonds_an_atom": {"before": 3.1, "kept": 2.9, "broken": 0.2}, "kept_back_bonds": {"to": "Al", "length_Å": [1.858, 1.938], "ICOHP_eV": [-5.36, -4.17], "ICOBI": [0.487, 0.345]}}], "broken_back_bonds_in_the_cell": 4}, "levels_eV": {"about": "The edges are the highest filled and lowest empty levels on the mesh, from the vacuum over the top face. The whole slab's are often states of its untreated back, so the upper half's take only levels with a third or more of their weight above about the starting slab's middle, and can jump by 1 eV or more as a level crosses that share. They are a thin slab's, which may be surface states, and aren't the bulk's ionisation energy or electron affinity.", "edges": {"r²SCAN+rVV10": {"before": {"whole_slab": [-6.56, -1.76], "upper_half": [-6.56, -1.76]}, "after": {"whole_slab": [-7.68, -4.14], "upper_half": [-7.68, -2.78]}}, "HSE06": {"before": {"whole_slab": [-7.35, -1.57], "upper_half": [-7.35, -1.57]}, "after": {"whole_slab": [-8.28, -4.04], "upper_half": [-8.28, -2.55]}}}, "rise_of_the_vacuum_level_over_the_held_atoms'_potential": {"r²SCAN+rVV10": 2.44, "RPBE": 2.42, "rev-vdW-DF2": 2.25, "HSE06": 2.52}}, "other_structures": {"others_that_r²SCAN+rVV10_relaxed_to_within_0.01_to_0.2_eV_a_cell": 3, "some_with_other_sites_or_bonds (which needn't be the next lowest)": [{"r²SCAN+rVV10_energy_above_this_one_eV_a_cell": 0.21, "added_atoms": "10 Cl bonded to 1 Al; 10 H bonded to 1 O. Broken bonds of the surface's own: 0."}]}, "structure": {"about": "Relaxed in r²SCAN+rVV10, in Cartesian Å, and without its 80 deepest atoms.", "cell": [[10.798, 0.0, 0.0], [0.674, 11.272, 0.0], [0.0, 0.0, 28.0]], "added": ["Cl 2.36 1.03 14.14", "Cl 2.91 4.31 13.67", "Cl 8.36 10.00 12.92", "Cl 10.59 3.47 12.88", "Cl 8.89 6.98 12.88", "Cl 6.29 5.29 12.87", "Cl 10.27 0.33 12.83", "Cl 5.64 2.13 12.82", "Cl 2.12 7.38 12.79", "Cl 4.47 9.66 12.77", "H 10.67 9.03 11.87", "H 8.51 1.45 11.86", "H 6.76 8.27 11.83", "H 2.66 10.49 11.82", "H 3.98 4.01 11.82", "H 8.14 4.60 11.81", "H 5.86 0.04 11.81", "H 4.00 6.86 11.81", "H 10.98 5.97 11.79", "H 2.66 5.34 10.49"], "others": ["Al 1.89 2.63 12.87", "O 2.20 2.27 11.16", "O 8.28 2.02 11.10", "O 11.20 9.17 11.05", "O 4.60 6.99 11.03", "O 8.73 4.66 11.02", "O 2.41 10.97 11.00", "O 6.58 8.73 10.99", "O 10.83 6.44 10.96", "O 4.12 4.40 10.94", "O 6.30 0.14 10.94", "Al 5.67 5.42 10.81", "Al 8.11 9.94 10.77", "Al 6.40 2.11 10.77", "Al 11.35 11.14 10.76", "Al 8.94 6.59 10.75", "Al 4.73 8.90 10.74", "Al 1.51 7.69 10.73", "Al 9.83 3.18 10.70", "Al 3.18 0.95 10.54", "O 6.40 3.80 10.05", "O 10.57 1.56 10.04", "O 9.57 10.82 10.04", "O 7.15 6.32 10.04", "O 8.85 8.31 10.03", "O 2.97 8.58 10.01", "O 4.69 1.81 9.98", "O 4.65 10.60 9.96", "O 0.42 4.02 9.96", "O 2.29 6.09 9.95", "Al 1.35 2.55 9.39", "Al 4.46 3.56 9.29", "Al 0.43 5.64 9.26", "Al 7.86 4.62 9.25", "Al 8.75 1.24 9.25", "Al 10.33 9.12 9.25", "Al 7.02 7.99 9.24", "Al 2.80 10.24 9.22", "Al 5.48 0.11 9.21", "Al 3.79 6.91 9.21", "O 0.64 7.66 8.95", "O 0.99 10.35 8.94", "O 9.37 5.85 8.94", "O 8.92 3.13 8.93", "O 6.93 1.34 8.93", "O 7.23 9.90 8.92", "O 5.20 8.14 8.91", "O 2.32 0.90 8.91", "O 4.82 5.45 8.90", "O 2.76 3.54 8.79", "O 5.27 3.24 7.58", "O 9.45 0.96 7.57", "O 9.71 9.56 7.57", "O 7.28 5.05 7.56", "O 7.71 7.73 7.56", "O 0.66 2.79 7.56", "O 3.11 7.32 7.55", "O 1.10 5.48 7.55", "O 3.51 9.99 7.55", "O 4.84 0.55 7.55", "Al 9.66 2.90 7.23", "Al 8.80 6.26 7.22", "Al 1.28 7.40 7.22", "Al 6.35 1.79 7.22", "Al 11.21 10.79 7.21", "Al 5.46 5.14 7.21", "Al 7.90 9.66 7.20", "Al 3.02 0.67 7.20", "Al 2.17 3.99 7.19", "Al 4.61 8.54 7.18"]}, "run_times": ["r²SCAN+rVV10 relaxation of the starting surface in our DFT code, with other functionals' single points (150 atoms): 1,498 s on 16 vCPUs (Intel Xeon).", "r²SCAN+rVV10 relaxations of a gas in our DFT code, with other functionals' single points, 3 runs (2 to 4 atoms): 64 to 800 s each on 8 vCPUs (AMD EPYC).", "relaxations with the treatment undone, on the learned potential PET-MAD-S (1.6): 48 s on 16 vCPUs (AMD EPYC 9755).", "HSE06 single points in our DFT code, from r²SCAN+rVV10's states (150 atoms): 586 s on 32 vCPUs (Intel Xeon).", "basin hopping on the learned potentials PET-MAD-XS and PET-MAD-S (1.6), 3 runs (170 atoms): 7,403 to 8,494 s each on 16 vCPUs (AMD EPYC, Intel Xeon).", "random changes to structures, with no calculation: 10 s on 4 vCPUs (AMD EPYC).", "relaxations with a learned potential, and not DFT, 5 runs (170 atoms): 2 to 42 s each on one shared H100.", "r²SCAN+rVV10 relaxations of a coverage's candidates in our DFT code, with other functionals' single points (170 atoms): 3,234 s on 16 vCPUs (Intel Xeon).", "r²SCAN+rVV10 relaxations of the surfaces that products leave behind, in our DFT code, with other functionals' single points (166 atoms): 1,600 s on 16 vCPUs (AMD EPYC).", "HSE06 single points in our DFT code, from r²SCAN+rVV10's states (170 atoms): 93 s on one H100."]}